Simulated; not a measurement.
{"formula": "SbO2F", "space_group": "Cc", "property": "electric field gradients and quadrupole couplings", "method": {"name": "r²SCAN", "program": "dft", "known_error": "In our tests on 74 crystals, 83 quadrupole couplings of various elements lay typically 10% from the measured ones, and within 25% four times in five, though small ones can be far off."}, "notes": ["The gradients are for atoms at rest. Vzz is the tensor's principal value of largest size. A coupling is the size of eQVzz/h, for the isotope's tabulated quadrupole moment Q (Stone, IAEA, INDC(NDS)-0833, 2021). A site's number counts its element's sites in the structure's order.", "Spin–orbit coupling is left out, which can move the gradients at and beside Sb. In our tests it moved some heavy elements' by next to nothing, and Bi's in Bi₂Se₃ by over half.", "The remaining notes are on the crystal's structure and ground state.", "The gap in r²SCAN is typically 20 to 30% too narrow, by our tests."], "caution": "Some of these results are doubtful; see the notes after them.", "values": {"sites": {"Sb": {"Vzz_1e21_V_per_m2": -15.1, "asymmetry": 0.94, "Vzz_axis": "towards a neighbouring O", "isotope": "121Sb", "quadrupole_coupling_size_MHz": 198, "highest_NQR_line_MHz": 53.0}, "O1": {"Vzz_1e21_V_per_m2": 13.3, "asymmetry": 0.59, "isotope": "17O", "quadrupole_coupling_size_MHz": 8.23, "highest_NQR_line_MHz": 2.33}, "O2": {"Vzz_1e21_V_per_m2": 15.3, "asymmetry": 0.55, "isotope": "17O", "quadrupole_coupling_size_MHz": 9.46, "highest_NQR_line_MHz": 2.69}, "F": {"Vzz_1e21_V_per_m2": 17.2, "asymmetry": 0.22}}}, "structure": {"cell": {"a": 8.618, "b": 5.17, "c": 5.468, "beta": 124.58}, "sites": [["Sb", "4a", 0, 0.2185, 0], ["O", "4a", 0.0665, 0.0781, 0.7489], ["O", "4a", 0.2403, 0.3804, 0.2622], ["F", "4a", 0.4315, 0.0559, 0.7495]], "relaxed_in": "r²SCAN", "starting_structure": "a calculated one from the Materials Project"}, "ground_state": {"method": "r²SCAN", "program": "dft", "energy_above_hull_meV_per_atom": 24, "magnetic_order": "none"}, "notes_on_the_results": {"notes": ["By Löwdin's projections, Sb's p orbital along the axis of Vzz holds 0.57 electrons, and the two across it 0.54 each on average. These counts move charge from anions to cations, so they compare only between sites with like neighbours, and to about 0.03 electron. In our tests an imbalance of under 0.2 electron followed the gradient poorly.", "Where the asymmetry is near 1, Vzz's sign and axis say little.", "The remaining notes are on the crystal's structure and ground state.", "The crystal lies 24 meV per atom above another structure of this formula, one from our own calculations in space group P2_1/c, whose strongest bonds, judged by their lengths, form layers."]}, "run_times": {"this_property": ["r²SCAN single point with electric field gradients (8 atoms, 392 k-points): 17 s on 4 vCPUs (AMD EPYC).", "r²SCAN single point (8 atoms, 392 k-points): 21 s on 4 vCPUs (AMD EPYC).", "Together these used 2.5 vCPU-minutes."]}}